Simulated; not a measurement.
{"formula": "Li4Ca3Cr2N6", "space_group": "C2/m", "property": "band gap", "method": {"name": "HSE06, without phonons or spin–orbit coupling", "program": "dft", "known_error": "In our tests on 44 magnetic insulators of 3d metals, HSE06 missed the measured gap, mostly an edge of absorption, by 0.7 eV on average, and was usually too wide."}, "notes": ["HSE06 can open a false gap in a magnetic chalcogenide, pnictide or intermetallic compound of V, Cr, Fe, Co or Ni that is really a metal, or make a real gap far too wide: in one of our tests three times the measured one.", "Coordinates of k are in the reciprocal axes of the conventional cell.", "The remaining notes are on the crystal's structure and ground state.", "r²SCAN can give a metal moments that are too large, or that the real one lacks, and can choose the wrong order.", "r²SCAN puts the magnetic metals Cr, Fe and Co too low in energy beside many of their compounds, so this crystal's energy above the hull may be too high."], "caution": "The crystal's structure or ground state is in some doubt; see the notes after the results.", "values": {"band_gap_eV": 1.21, "gap_type": "indirect, but nearly direct", "valence_top_at": "zone-boundary point k = (0, 1, 0.5)", "conduction_bottom_at": "zone-boundary point k = (0, 1, 0)", "least_direct_gap_eV": 1.24, "least_direct_gap_at": "zone-boundary point k = (0, 1, 0)"}, "structure": {"cell": {"a": 5.851, "b": 9.787, "c": 6.029, "beta": 90.48}, "sites": [["Li", "8j", 0.1388, 0.3282, 0.8724], ["Ca", "2a", 0, 0, 0], ["Ca", "4h", 0, 0.1768, 0.5], ["Cr", "4i", 0.3878, 0, 0.6631], ["N", "4i", 0.2857, 0, 0.355], ["N", "8j", 0.217, 0.3488, 0.2069]], "relaxed_in": "r²SCAN", "starting_structure": "a calculated one from the Open Quantum Materials Database"}, "ground_state": {"method": "r²SCAN", "program": "dft", "energy_above_hull_meV_per_atom": 3, "band_gap_eV": 0.0, "magnetic_order": "antiferromagnetic"}, "notes_on_the_results": {"notes": ["The structure was relaxed as a metal's, since r²SCAN leaves it no gap.", "The remaining notes are on the crystal's structure and ground state.", "The ground state's bands, in r²SCAN, touch or overlap only slightly, and that functional can close a real gap."]}, "run_times": {"this_property": ["HSE06 single point with band energies (15 atoms, 90 k-points, bands at 7 k-points, spin-polarised): 2.2 min on 16 vCPUs (Intel Xeon)."]}}